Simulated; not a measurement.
{"formula": "CuAuAl2Se4", "space_group": "I-42m", "property": "band gap", "method": {"name": "HSE06, without phonons or spin–orbit coupling, but for the values that name the coupling", "program": "dft", "known_error": "In our tests on 80 compounds of Cu or Ag, HSE06 missed the measured gap by 0.35 eV on average, and was usually too narrow."}, "notes": ["The change that spin–orbit coupling makes to the gap is from HSE06 made self-consistent with it."], "structure": {"cell": {"a": 5.612, "c": 11.615}, "sites": [["Cu", "2a", 0, 0, 0], ["Au", "2b", 0, 0, 0.5], ["Al", "4d", 0, 0.5, 0.25], ["Se", "8i", 0.2354, 0.2354, 0.1308]], "relaxed_in": "r²SCAN", "starting_structure": "a calculated one from the Alexandria database"}, "values": {"band_gap_eV": 1.35, "gap_type": "direct", "valence_top_at": "Γ", "conduction_bottom_at": "Γ", "least_direct_gap_eV": 1.35, "band_gap_with_spin_orbit_eV": 1.29, "least_direct_gap_with_spin_orbit_eV": 1.29}, "ground_state": {"method": "r²SCAN", "program": "dft", "energy_above_hull_meV_per_atom": 83, "band_gap_eV": 0.72, "band_gap_with_spin_orbit_eV": 0.69, "magnetic_order": "none"}, "run_times": {"this_property": ["HSE06 single point with band energies (8 atoms, 75 k-points, bands at 2 k-points): 20 s on 16 vCPUs (AMD EPYC).", "HSE06 single point (8 atoms, 3×3×3 k-mesh): 8 s on 16 vCPUs (AMD EPYC).", "HSE06+SOC single point (8 atoms, 3×3×3 k-mesh): 41 s on 16 vCPUs (AMD EPYC).", "Together these used 18 vCPU-minutes."]}}